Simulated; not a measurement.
{"formula": "Sc2CH2", "space_group": "P-3m1", "property": "Bader charges", "method": {"name": "r²SCAN, with Bader's analysis of the density", "program": "our DFT code", "known_error": "In our tests on over 100 crystals, our DFT code's and VASP's mean charges of an element differed by 0.01 e in the median, and by about 0.3 e at most, in perchlorates, where our DFT code's match a calculation with all the electrons."}, "notes": ["A Bader charge is not an oxidation state: in a salt it's usually smaller, and in an alloy it also counts how the atoms share the space.", "Our own script averages the atoms' charges, and gives any maximum of the density on a bond between two like atoms of a non-metal or metalloid to those atoms.", "Electrons between the atoms, as in an electride, count as an atom's unless the density has a maximum there."], "structure": {"cell": {"a": 3.364, "c": 5.497}, "sites": [["Sc", "2d", "1/3", "2/3", 0.2249], ["C", "1a", 0, 0, 0], ["H", "2d", "1/3", "2/3", 0.611]], "relaxed_in": "r²SCAN", "starting_structure": "a calculated one, made by putting other elements into a structure from the Materials Project or the Crystallography Open Database and relaxing it with the learned potential PET-OMat"}, "values": {"mean_charges_e": {"Sc": 1.76, "C": -2.12, "H": -0.7}, "mean_basin_volumes_Å3": {"Sc": 9.9, "C": 17.3, "H": 8.4}}, "ground_state": {"method": "r²SCAN", "program": "our DFT code", "energy_above_hull_meV_per_atom": 0, "magnetic_order": "none"}, "run_times": {"this_property": ["Our DFT code, r²SCAN single point with Bader charges (5 atoms, 1,944 k-points): 3 s on 4 vCPUs (AMD EPYC)."]}}